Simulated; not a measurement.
{"formula": "HfRhZn2", "space_group": "Pmmn", "property": "electric field gradients and quadrupole couplings", "method": {"name": "r²SCAN", "program": "dft", "known_error": "In our tests on 74 crystals, 83 quadrupole couplings of various elements lay typically 10% from the measured ones, and within 25% four times in five, though small ones can be far off."}, "notes": ["The gradients are for atoms at rest. Vzz is the tensor's principal value of largest size. A coupling is the size of eQVzz/h, for the isotope's tabulated quadrupole moment Q (Stone, IAEA, INDC(NDS)-0833, 2021).", "Spin–orbit coupling is left out, which can move the gradients at and beside Hf. In our tests it moved some heavy elements' by next to nothing, and Bi's in Bi₂Se₃ by over half."], "caution": "Some of these results are doubtful; see the notes after them.", "values": {"sites": {"Hf": {"Vzz_1e21_V_per_m2": 19.5, "asymmetry": 0.34, "isotope": "177Hf", "quadrupole_coupling_size_MHz": 1592, "highest_NQR_line_MHz": 337}, "Rh": {"Vzz_1e21_V_per_m2": 2.85, "asymmetry": 0.3}, "Zn": {"Vzz_1e21_V_per_m2": -2.35, "asymmetry": 0.51, "Vzz_axis": "along its bonds to Hf and Rh", "isotope": "67Zn", "quadrupole_coupling_size_MHz": 6.93, "highest_NQR_line_MHz": 1.98}}}, "structure": {"origin_choice": 2, "cell": {"a": 4.509, "b": 5.666, "c": 4.815}, "sites": [["Hf", "2a", 0.25, 0.25, 0.1293], ["Rh", "2b", 0.25, 0.75, 0.1759], ["Zn", "4e", 0.25, 0.5105, 0.6466]], "relaxed_in": "r²SCAN", "starting_structure": "a calculated one from the Alexandria database"}, "ground_state": {"method": "r²SCAN", "program": "dft", "energy_above_hull_meV_per_atom": 46, "magnetic_order": "none"}, "notes_on_the_results": {"notes": ["At Hf and Rh, a coarser mesh of k-points may change the gradient by up to a quarter, or by 0.04 × 10²¹ V/m² where it is small."]}, "run_times": {"this_property": ["r²SCAN single point with electric field gradients, 2 runs (8 atoms): 15 s (1,440 k-points) and 28 s (3,120 k-points) on 16 vCPUs (AMD EPYC)."]}}